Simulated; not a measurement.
{"formula": "CdMn2I6", "space_group": "C2/m", "property": "relaxed structure and formation energy", "method": {"name": "r²SCAN+U+rVV10 (U = 1.7 eV on Mn)", "program": "our DFT code", "known_error": "On oxides and halides with a U in our tests, it missed measured formation enthalpies by 0.03 eV per atom and volumes by 2% on average. Its competing phases and elements may have used any of our builds. Put on one zero, their energies agreed within 0.13 meV per atom in nine of ten, but about one magnetic run in fifty ended in another state."}, "notes": ["A learned potential took the relaxation's first steps, and DFT finished it. No distortion of lower symmetry was looked for, except any that an order of spins or orbitals brings, so the crystal may be unstable against one.", "The values with spin–orbit coupling rest on a further run, with no atom moved and the spins started along c. All the others leave it out. In our tests on six compounds, our DFT code and VASP differed by 0.01 eV per atom on average in the coupling's effect on the formation energy.", "The hull is built from a list of measured and predicted phases of these elements, in the same method. Most of those were relaxed by a learned potential and then loosely by DFT, which in a few left the potential's cell as it was.", "The energies of the metals with a U, and of O₂, F₂ and Cl₂, each have a shift that is fitted to measured formation enthalpies.", "A label such as I1 counts that element's sites, in the structure's order.", "The formation energy is relative to hcp Cd, Mn's fitted energy and solid I₂.", "Our list of phases has no other structure of this formula, so none was compared.", "Its gap is called direct or indirect in the zone of the magnetic cell, which is twice as large as the crystal's primitive cell and folds its bands.", "In our tests on five chlorides and bromides, the gap in r²SCAN with a U was up to 1.5 eV too narrow.", "With spin–orbit coupling a gap in r²SCAN+U+rVV10 is usually too narrow, so it needn't be nearer the real one than the gap without.", "r²SCAN+U+rVV10 can choose the wrong magnetic order, or give one to a crystal that really has none."], "caution": "Some of these results are doubtful; see the notes after them.", "values": {"formation_energy_eV_per_atom": -0.721, "energy_above_hull_meV_per_atom": 81, "band_gap_eV": 2.7, "gap_is_direct": false, "least_direct_gap_eV": 2.72, "density_g_per_cm3": 4.65, "volume_Å3_per_atom": 39.05, "magnetic_order": "antiferromagnetic", "kind_of_order_is_decided_in_this_method": true, "net_moment_μB_per_formula_unit": 0.0, "formation_energy_with_spin_orbit_eV_per_atom": -0.705, "band_gap_with_spin_orbit_eV": 2.53, "dimensions_of_bonding": 2, "is_polar": false, "nearest_neighbours_Å": {"Mn–I": 2.7, "Cd–I": 2.89}, "neighbours": {"Cd": "6 I (2 at 2.89 and 4 at 3.05 Å) [CdI₆ octahedron]", "Mn": "4 I (1 at 2.70, 2 at 2.73 and 1 at 2.75 Å) [MnI₄ tetrahedron, angles 106 to 113°]", "I1": "1 Mn at 2.70 Å and 1 Cd at 2.89 Å (Mn–I–Cd 118°)", "I2": "2 Mn at 2.73 Å (106° apart)", "I3": "1 Mn at 2.75 Å and 2 Cd at 3.05 Å"}, "lowest_mixture_of_other_formulas": [{"formula": "MnI2", "space_group": "P-3m1", "share_of_atoms": 0.667, "formation_energy_eV_per_atom": -0.848, "structure_is_from": "the Materials Project"}, {"formula": "CdI2", "space_group": "P6_3mc", "share_of_atoms": 0.333, "formation_energy_eV_per_atom": -0.71, "structure_is_from": "the Materials Project"}], "energy_above_that_mixture_meV_per_atom": 81}, "structure": {"cell": {"a": 14.203, "b": 4.357, "c": 11.461, "beta": 97.71}, "sites": [["Cd", "2a", 0, 0, 0], ["Mn", "4i", 0.288, 0, 0.2696], ["I", "4i", 0.096, 0, 0.2387], ["I", "4i", 0.1483, 0, 0.5994], ["I", "4i", 0.3652, 0, 0.0616]], "relaxed_in": "r²SCAN+U+rVV10 (U = 1.7 eV on Mn)", "before_relaxation": {"source": "a calculated one from the Alexandria database", "space_group": "C2/m", "cell": {"a": 14.42, "b": 4.437, "c": 12.013, "beta": 98.07}, "sites": [["Cd", "2a", 0, 0, 0], ["Mn", "4i", 0.2911, 0, 0.2611], ["I", "4i", 0.1034, 0, 0.2288], ["I", "4i", 0.1496, 0, 0.6165], ["I", "4i", 0.3682, 0, 0.0656]]}}, "notes_on_the_results": {"notes": ["Through its 6 I, Cd shares edges with 2 Cd, and corners with 6 Mn. Through its 4 I, Mn shares corners with 3 Cd and 2 Mn (Mn–I–Mn 106°).", "The strongest bonds, judged by their lengths, form layers, and the shortest contact between those is I–I at 4.10 Å.", "Occupations of the d shells' natural orbitals, out of 1 for each spin, with U = 1.7 eV on Mn: Mn, majority 1.00 × 4, 0.99 and minority 0.08 × 2, 0.07, 0.04, 0.03.", "Its band edges weren't searched for again with spin–orbit coupling, so its gap with that may be too wide."]}, "run_times": {"relaxation_and_ground_state": ["The learned potential PET-OMat, first guess at the structure, which DFT may not use (9 atoms): 8 s on 4 vCPUs (Intel Xeon).", "Our DFT code, r²SCAN+U+rVV10 single point, 12 runs (spin-polarised): from 17 s (9 atoms, 24 k-points, light settings) to 36 s (18 atoms, 12 k-points, light settings) on 4 vCPUs (Intel Xeon), summing to 5.1 min.", "Our DFT code, r²SCAN+U+rVV10 single point, 2 runs (18 atoms, 12 k-points, spin-polarised, light settings): 9 to 12 s each on 16 vCPUs (Intel Xeon).", "Our DFT code, r²SCAN+U+rVV10 relaxation, 4 runs (spin-polarised): from 18 s (9 atoms, 30 k-points, 8 steps) to 60 s (18 atoms, 72 k-points, 4 steps) on 16 vCPUs (Intel Xeon), summing to 2.0 min.", "Our DFT code, r²SCAN+U+rVV10 single point with band energies, 4 runs (18 atoms, spin-polarised): from 15 s (12 k-points, bands at 14 k-points) to 1.7 min (72 k-points, bands at 71 k-points) on 16 vCPUs (Intel Xeon), summing to 4.3 min.", "Our DFT code, r²SCAN+U+rVV10+SOC single point with band energies (18 atoms, 12 k-points, bands at 14 k-points): 90 s on 16 vCPUs (Intel Xeon).", "Together these used 2.5 vCPU-hours."]}}